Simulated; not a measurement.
{"formula": "KBi2CuS4", "space_group": "Cmc2_1", "property": "point defect", "of": {"defect": "K on Bi's site", "site": ["Bi", "4a", 0, 0.3817, 0.827]}, "method": {"name": "r²SCAN supercell at one k-point, searched from several starting structures in PBEsol, corrected for its size, and set against HSE06's band edges", "program": "VASP 6.6.1, with our DFT code for the band edges and the permittivity, and pydefect 0.10.1 for the correction", "known_error": "This sort of defect wasn't checked systematically, but donors' levels deeper than 0.1 eV were 0.4 eV from measured ones on average, and anion vacancies' 0.6 eV, and localised holes were up to 0.8 eV too deep; formation energies were 0.5 eV off for Schottky and Frenkel pairs, nearly all in halides, and a like calculation of neutral oxygen vacancies was 0.8 eV off."}, "notes": ["Only the nearest neighbours are listed, so longer bonds may be left out.", "The remaining notes are on the crystal's structure and ground state.", "The ground state's two gaps alone don't show whether spin–orbit coupling has inverted the bands.", "r²SCAN puts Cu's and Ag's filled d levels too high, so such a compound's gap is typically 0.6 to 1.1 eV too narrow, and can close.", "With spin–orbit coupling a gap in r²SCAN is usually too narrow, unless the bands are inverted, so it needn't be nearer the real one than the gap without."], "caution": "Some of these results are doubtful; see the notes after them.", "structure": {"cell": {"a": 4.022, "b": 13.821, "c": 14.33}, "sites": [["K", "4a", 0, 0.1112, 0], ["Bi", "4a", 0, 0.3493, 0.2098], ["Bi", "4a", 0, 0.3817, 0.827], ["Cu", "4a", 0, 0.1486, 0.5262], ["S", "4a", 0, 0.0158, 0.78], ["S", "4a", 0, 0.2546, 0.373], ["S", "4a", 0, 0.2671, 0.6431], ["S", "4a", 0, 0.4289, 0.0065]], "relaxed_in": "r²SCAN", "starting_structure": "a measured one from the Crystallography Open Database"}, "values": {"host_band_gap_eV": 1.5, "stable_charges": [0, -1, -2], "further_charges_may_be_stable": true, "transition_levels": [{"charges": "0/-1", "above_valence_band_eV": null, "below_conduction_band_eV": null}, {"charges": "-1/-2", "above_valence_band_eV": 0.34, "below_conduction_band_eV": 1.16, "kind": "hole localised at the defect"}], "formation_energy_with_fermi_level_at_valence_band_top_eV": {"0": null, "-1": 2.2, "-2": 2.54}, "formation_energy_with_fermi_level_in_mid_gap_eV": 1.04, "growth_for_these_energies": {"favours_the_defect": "most", "chemical_potentials_from_elements_at_0_K_eV": {"K": -2.32, "Bi": -0.17}, "in_equilibrium_with": ["solid BiCuS₂ from the Materials Project", "solid KBiS₂ from the Materials Project", "solid Cu₃S₂ (structure by analogy)", "solid K₂Bi₈S₁₃ (structure by analogy)"]}, "opposite_growth": {"chemical_potentials_from_elements_at_0_K_eV": {"K": -2.29, "Bi": -0.07}, "in_equilibrium_with": ["elemental Cu", "solid BiCuS₂ from the Materials Project", "solid KBiS₂ from the Materials Project", "solid K₂Bi₈S₁₃ (structure by analogy)"], "adds_to_formation_energy_eV": 0.07}, "unpaired_electrons": {"-1": 1, "-2": 0}, "capture_of_a_carrier": {"charge_before": -1, "captures": "electron", "zero_phonon_line_eV": 1.16, "relaxation_energy_eV": 0.36, "mean_phonon_energy_meV": 22, "huang_rhys_factor": 16.1, "classical_barrier_to_nonradiative_capture_eV": 0.44, "emission_peak_if_radiative_eV": 0.8, "emission_width_at_300_K_eV": 0.33}}, "ground_state": {"method": "r²SCAN", "program": "our DFT code", "energy_above_hull_meV_per_atom": 1, "magnetic_order": "none"}, "notes_on_the_results": {"notes": ["Charges from 0 to −2 were calculated, in a supercell of 80 atoms whose images lie 12.2 Å apart. There, at one mean-value k-point, away from Γ, VASP relaxed ten defect structures with PBEsol, and then, with r²SCAN, the best at each charge that the defect held. A relaxation stops, often at its first step in the second functional, once it is predicted to gain under 4 meV more in the first or 8 meV in the second, and that gain is counted. One that runs out of steps may have up to 50 meV left. The size correction (after Kumagai and Oba) uses a static permittivity of 30 to over 200 by axis. Of two sites it is on the one that is lowest at a charge of −2, by 0.03 eV in PBEsol. Its other charges were started only there, and on another site its levels may differ.", "Aligned by the mean electrostatic potential, HSE06's valence-band top lies 0.61 eV below r²SCAN's, and its conduction-band bottom 0.01 eV above r²SCAN's, whose gap is 0.87 eV with the supercell's settings. These values leave out spin–orbit coupling, which narrows the ground state's gap by 0.58 eV. Unless it is said below, a deep level stays put while those edges move, so its depth changes by that edge's shift.", "The level (0/−1) isn't given: a further hole may well be held like the one before it, but this method can't show how deeply. At the level (−1/−2) the hole is localised on a single Cu (one with 4 S neighbours). Its energy is taken from the orbital that it empties, in the distorted cell with that orbital filled, since r²SCAN would spread it out, and moves with the valence-band top from r²SCAN to HSE06. It isn't known whether the defect can turn positive.", "At a charge of −2, it has 6 S at 3.01 to 3.07 Å and 2 Cu at 3.54 Å, where Bi had 6 S at 2.65 to 3.08 Å and 2 Cu at 3.52 Å. At a charge of −1 the defect has the localised hole. 53% of its orbital is on one Cu, with 22% in all on three S and 14% in all on two more Cu nearby. The first Cu's 4 bonds to S, of 2.28 to 2.60 Å, shorten by between 0.01 and 0.09 Å.", "At a charge of 0 it or the atoms near it can rearrange, but the best such structure that was found misses being stable by 0.36 eV where it comes nearest: it has 6 S at 2.89 to 3.15 Å, where Bi had 6 S at 2.65 to 3.08 Å, and lies 0.7 Å off the site, and 2 S atoms have moved 0.7 to 0.9 Å off their sites, and two S have formed a bond of 2.17 Å.", "At a charge of −1 the defect can capture an electron from the conduction-band bottom, which frees 1.16 eV. The atoms then move, by 3.9 amu^½ Å in mass-weighted distance, and give 0.36 eV to phonons, so the emission peaks at 0.80 eV. Of that relaxation, 0.17 eV is the correction for the cell's size, mostly for the ions' polarisation beyond it. The motion and its forces are only those within the cell. By the forces that set off that motion, the phonons' mean energy is 22 meV, and so the Huang–Rhys factor is 16. That makes the band 0.21 eV wide at half its height in the cold, and 0.33 eV at 300 K. The two states' parabolas cross 0.44 eV up, which is the classical barrier to capture without light. Any error in HSE06's gap passes into these energies. Stiff modes rule the phonons' mean energy, so the Huang–Rhys factor is a lower bound. In our tests in GaN, this method's emission peaks were 0.15 to 0.9 eV too low.", "These numbers aren't settled, and are only for information. With the Fermi level at the valence-band top, the formation energy came out at 2.20 eV or less at a charge of 0. A bound isn't a run's energy, but that of the next charge with a weakly bound carrier added.", "With the Fermi level less than 0.23 eV below the conduction-band bottom its energy is below zero, so it would form until it had pushed the Fermi level back."]}, "run_times": {"this_property": ["Our DFT code, r²SCAN single point (16 atoms, 24 k-points): 19 s on 4 vCPUs (AMD EPYC).", "Our DFT code, HSE06 single point (16 atoms, 40 k-points): 87 s on 32 vCPUs (AMD EPYC).", "Our DFT code, r²SCAN single point with band energies (16 atoms, 54 k-points, bands at 4 k-points): 24 s on 4 vCPUs (AMD EPYC).", "Our DFT code, r²SCAN DFPT Γ-point phonons, permittivity and Born charges with their ground state (16 atoms, 80 k-points, 363-point k-mesh for the density and further k-points of its own for the field's response): 12 s on one H100 GPU.", "Our DFT code, r²SCAN DFPT Γ-point phonons with their ground state (16 atoms, 240 k-points): 2.5 min on 16 vCPUs (AMD EPYC).", "pydefect, finite-size charge corrections, 17 runs: 2 to 7 s each on 4 vCPUs, summing to 69 s.", "Its runs, timed or not, include those on the perfect crystal, and any on an element, but not those behind its hull of competing phases."]}}